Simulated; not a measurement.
{"title": "The residual resistivity of TiSi2 (C54) with Ti on sites of Si, 6.2 for each 100 of all its sites, which is 9% of its Si sites", "composition, at.%": {"Ti": 39.5, "Si": 60.5}, "the perfect crystal": "TiSi2 (C54), Fddd (70)", "series": ["The residual resistivity of TiSi2 (C54) with Ti on sites of Si", "The residual resistivity of TiSi2 (C54) with defects, about 6 for each 100 of all the crystal's sites", "The residual resistivity of silicides with the other element on sites of Si, about 6 for each 100 of all the crystal's sites"], "method": "The Kubo–Greenwood formula, summed by our own script on the levels and velocities of plane-wave PAW DFT in VASP 6.6.1, in r²SCAN, PBEsol and LDA, all on structures that PBEsol relaxed at 400 eV on 2×2×2 k-points. Each method has one self-consistent run on each cell, on 8 other inequivalent k-points, at 400 eV, with a Gaussian smearing of 0.1 eV and the PBE PAW datasets Si and Ti_pv. The runs have no spin, and no moments were tried. A periodic cell conducts perfectly by itself, so each one's conductivity, as a mean over directions, was summed with an added scattering rate η of 0.1 to 0.5 eV (a Lorentzian's half width), and fitted to 1/(ρ + aη) + cη. The result is the cells' mean ρ, and the extrapolation is our own. The atoms are at rest, so it leaves out phonons, as well as grain boundaries, surfaces, spin–orbit coupling and localisation beyond the cell.", "structures found by": "Three supercells of different shapes each had 70 Ti and 140 Si sites. In each, 13 random Si atoms were replaced by Ti. Each cell was shaken and relaxed on the learned potential PET-MAD, and PBEsol then relaxed its atoms and its cell. The disorder is frozen in, and wasn't annealed. We didn't calculate whether the crystal would hold so much, or would hold it in this form, so a real film may instead have other defects, clusters or a second phase.", "our tests": "We compared about 680 of our results with about 3 defects for each 100 sites, in PBEsol, with the dilute limit by another method and program, which they needn't match exactly. In hosts with ample carriers, about 530 defects with no spin gave a median of 0.99 times that limit, with four fifths between 0.78 and 1.22 times, and all between 0.3 and 2.5. Another 70 weak scatterers, whose limit is under 5 µΩ·cm, gave 0.8 to 2.3 times, and 34 that were run with spin 0.2 to 1.9. In semimetals and other hosts with few carriers, 46 gave 0.1 to 3.3 times. That leaves out the cases that we call unresolved and ten whose guests lay in another place, and no larger amount was compared. The functionals share these errors, so their spread is no bound on them.", "lab check": "This method narrowly passed its lab check on crystals. r²SCAN (or PBEsol, for three with moments) was off by a factor of 1.32 on average, where our limit for passing is 1.35, against the measured residual resistivities of 21 crystals with 2 to 26% of vacancies or solutes. It gave 0.6 to 1.3 times the measured value, but 3.5 times for one nitride whose perfect crystal is unstable. It put in the right order all ten pairs that differ only in amount, and whose measured values differ by over 20%. None had interstitials or exchanged atoms, and none was of NiAl, TiN, Ru, Mo, Rh or Ir.", "results": {"r²SCAN": {"the residual resistivity, in µΩ·cm": 126, "the same from each cell alone, µΩ·cm": [123, 131, 125], "the same from η of 0.2 to 0.6 eV, µΩ·cm": 128, "the same for the perfect crystal, which should give zero, µΩ·cm": 1.1, "states at the Fermi level, per eV and atom": 0.48, "the perfect crystal's states there": 0.36}, "PBEsol": {"the residual resistivity, in µΩ·cm": 128, "the same from each cell alone, µΩ·cm": [125, 132, 127], "the same from η of 0.2 to 0.6 eV, µΩ·cm": 130, "the same for the perfect crystal, which should give zero, µΩ·cm": 1.4, "states at the Fermi level, per eV and atom": 0.53, "the perfect crystal's states there": 0.39}, "LDA": {"the residual resistivity, in µΩ·cm": 130, "the same from each cell alone, µΩ·cm": [127, 134, 129], "the same from η of 0.2 to 0.6 eV, µΩ·cm": 132, "the same for the perfect crystal, which should give zero, µΩ·cm": 1.4, "states at the Fermi level, per eV and atom": 0.53, "the perfect crystal's states there": 0.4}}, "the methods' range, as % of their mean": 3, "the resistivity over the number of defects for each 100 of all the sites, µΩ·cm": {"r²SCAN": 20, "PBEsol": 21, "LDA": 21}, "each element's rough share of the states at the Fermi level within the atoms' spheres, in r²SCAN, %": {"Ti": 88, "Si": 12}, "the relaxed cells, in PBEsol": {"density, g/cm³": 4.23, "the perfect crystal's density, g/cm³": 4.18, "swelling over the perfect crystal with as many sites, % by volume (unsure by 0.5 points or more)": 2.2, "the largest principal strain of any cell against the perfect crystal, at equal volumes, % (unsure by up to 2 points)": 1.4, "rms move of the atoms from their sites, Å": 0.1, "shortest and typical distance from an atom of the first element to the nearest of the second, Å": {"Ti–Ti": [2.55, 2.76], "Ti–Si": [2.47, 2.54], "Si–Si": [2.41, 2.52]}}, "the first cell": {"vectors, Å": [[-4.761, -12.248, 4.286], [4.791, 4.121, 13.001], [-11.942, 8.197, 4.334]], "atoms, Å": [["Si", -15.52, -3.28, 10.79], ["Si", -14.33, -2.59, 12.95], ["Si", -2.38, -5.34, 8.64], ["Si", -3.58, -3.34, 6.47], ["Si", -2.41, -2.64, 8.63], ["Si", -2.35, 2.77, 8.71], ["Si", -1.22, 0.68, 6.49], ["Si", -1.13, 3.35, 6.53], ["Si", -4.75, -5.34, 12.94], ["Si", -3.51, -7.43, 10.78], ["Si", -3.57, -4.77, 10.79], ["Si", -2.3, -6.87, 12.93], ["Si", -2.39, -1.3, 12.98], ["Si", -1.19, -3.31, 10.81], ["Si", -1.14, -0.61, 10.82], ["Si", 0.0, -2.73, 12.97], ["Si", 0.05, 2.75, 12.99], ["Si", 1.22, 0.71, 10.89], ["Si", 1.19, 3.35, 10.79], ["Si", 2.42, 1.33, 13.0], ["Si", -2.36, -5.38, 17.26], ["Si", -1.17, -7.42, 15.16], ["Si", -1.2, -4.79, 15.08], ["Si", -4.74, -10.86, 4.32], ["Si", -4.79, -5.39, 4.3], ["Si", 1.21, -3.35, 15.1], ["Si", 1.21, -0.69, 15.17], ["Si", -2.45, -6.88, 4.33], ["Si", -2.36, -1.36, 4.24], ["Si", -1.18, -3.39, 2.16], ["Si", -1.18, -0.71, 2.15], ["Si", -11.94, 5.44, 8.64], ["Si", -4.78, -9.52, 8.64], ["Si", -5.86, 0.68, 6.38], ["Si", -4.75, 1.39, 8.57], ["Si", -9.66, -5.39, 12.86], ["Si", -3.61, 4.76, 6.5], ["Si", -8.39, -4.82, 10.77], ["Si", -2.4, 5.4, 8.64], ["Si", -6.02, -3.3, 10.82], ["Si", -6.05, -0.58, 10.7], ["Si", -4.81, -2.7, 12.96], ["Si", -4.75, 2.78, 13.01], ["Si", -3.58, 0.75, 10.79], ["Si", -3.56, 3.43, 10.87], ["Si", -2.37, 1.33, 12.96], ["Si", -2.38, 6.89, 12.97], ["Si", -1.19, 4.84, 10.83], ["Si", -5.95, -4.79, 15.1], ["Si", 0.03, 5.4, 12.96], ["Si", -3.61, -3.29, 15.14], ["Si", -3.57, -0.6, 15.12], ["Si", -2.39, -2.72, 17.32], ["Si", -7.17, -1.31, 4.24], ["Si", -1.17, 0.74, 15.11], ["Si", -1.16, 3.4, 15.09], ["Si", -4.75, -2.69, 4.31], ["Si", -4.77, 2.72, 4.26], ["Si", -3.54, 0.7, 2.1], ["Si", -8.31, -8.91, 6.45], ["Si", -2.4, 1.28, 4.34], ["Si", -7.12, -5.39, 8.66], ["Si", -5.93, -7.47, 6.43], ["Si", -5.96, -4.77, 6.49], ["Si", -4.73, -6.86, 8.6], ["Si", -4.79, -1.3, 8.68], ["Si", -8.32, 4.7, 6.43], ["Si", -8.32, 7.38, 6.58], ["Si", -11.89, -1.3, 12.89], ["Si", -9.63, -2.59, 12.88], ["Si", -9.53, 2.77, 13.0], ["Si", -8.32, 3.66, 10.82], ["Si", -7.08, 1.32, 13.12], ["Si", -7.1, 6.83, 13.1], ["Si", -6.01, 4.95, 10.91], ["Si", -4.78, 5.53, 12.98], ["Si", -9.48, -1.25, 17.37], ["Si", -8.35, -3.29, 15.12], ["Si", -8.31, -0.6, 15.22], ["Si", -7.12, -2.69, 17.29], ["Si", -7.12, 2.83, 17.33], ["Si", -5.88, 0.57, 15.13], ["Si", -5.87, 3.36, 15.21], ["Si", -9.55, 2.82, 4.32], ["Si", -3.53, 4.85, 15.13], ["Si", -3.55, 7.46, 15.16], ["Si", -7.1, 1.41, 4.31], ["Si", -11.87, -5.33, 8.62], ["Si", -10.65, -7.4, 6.39], ["Si", -10.68, -4.71, 6.45], ["Si", -9.52, -6.92, 8.62], ["Si", -9.58, -1.41, 8.61], ["Si", -8.38, -3.45, 6.41], ["Si", -8.41, -0.77, 6.39], ["Si", -7.16, -2.72, 8.57], ["Si", -7.26, 2.79, 8.74], ["Si", -13.12, 0.68, 10.77], ["Si", -1.19, -4.8, 6.48], ["Si", -11.95, 1.29, 12.99], ["Si", 0.02, -1.28, 8.68], ["Si", -10.74, 4.92, 10.85], ["Si", 1.17, -0.59, 6.56], ["Si", -9.54, 5.44, 13.06], ["Si", 2.4, 2.72, 8.67], ["Si", -8.3, 9.01, 10.9], ["Si", -7.12, 9.56, 13.0], ["Si", 0.02, -5.37, 12.97], ["Si", -10.75, 0.81, 15.26], ["Si", -10.74, 3.44, 15.15], ["Si", -9.52, 1.39, 17.36], ["Si", -9.53, 6.88, 17.35], ["Si", -8.33, 4.85, 15.18], ["Si", -8.32, 7.5, 15.21], ["Si", -7.17, 5.48, 17.34], ["Si", -7.14, 10.96, 17.36], ["Si", -5.94, 8.9, 15.21], ["Si", -10.69, -0.67, 19.54], ["Si", -9.54, 5.43, 4.36], ["Si", -14.34, -1.33, 8.56], ["Si", -8.32, 0.75, 19.53], ["Si", -13.17, -0.7, 6.44], ["Si", -11.91, -2.61, 8.61], ["Si", -11.95, 2.8, 8.61], ["Si", -10.76, 0.75, 6.46], ["Si", -10.75, 3.4, 6.47], ["Si", -9.66, 1.27, 8.69], ["Si", -9.55, 6.85, 8.73], ["Ti", -1.18, -6.0, 10.79], ["Ti", -2.39, -8.11, 8.62], ["Ti", -3.59, -8.76, 6.44], ["Ti", -1.19, 2.08, 10.9], ["Ti", -2.39, 0.04, 8.69], ["Ti", -3.55, -0.68, 6.44], ["Ti", -3.56, -6.12, 15.09], ["Ti", 0.02, 4.21, 8.67], ["Ti", 0.02, 1.44, 8.68], ["Ti", -1.18, -2.01, 15.14], ["Ti", -2.4, -4.04, 12.96], ["Ti", -3.56, -2.06, 2.12], ["Ti", 0.02, 0.0, 13.01], ["Ti", -5.99, -10.24, 6.46], ["Ti", 2.41, 4.08, 12.97], ["Ti", -3.56, -6.0, 6.47], ["Ti", -4.83, -8.15, 4.19], ["Ti", -1.15, -2.04, 6.47], ["Ti", -2.39, -4.09, 4.31], ["Ti", 1.22, 2.06, 6.49], ["Ti", 0.03, -0.02, 4.31], ["Ti", -3.56, 6.18, 10.8], ["Ti", -4.74, 4.1, 8.75], ["Ti", -6.01, 3.3, 6.51], ["Ti", -5.97, -2.07, 15.13], ["Ti", -7.19, -4.15, 12.96], ["Ti", -7.21, -1.37, 12.97], ["Ti", -3.51, 2.09, 15.06], ["Ti", -4.73, 0.03, 12.9], ["Ti", -1.15, 6.16, 15.09], ["Ti", -2.37, 4.12, 12.98], ["Ti", -8.27, -6.15, 6.55], ["Ti", -4.74, -4.15, 17.27], ["Ti", -4.73, -1.42, 17.3], ["Ti", -6.0, -2.01, 6.45], ["Ti", -7.09, -4.06, 4.28], ["Ti", -3.53, 2.1, 6.46], ["Ti", -4.79, -0.02, 4.18], ["Ti", -5.96, -6.12, 10.8], ["Ti", -7.12, -8.18, 8.63], ["Ti", -3.58, -1.98, 10.82], ["Ti", -4.77, -4.06, 8.65], ["Ti", -10.67, -1.89, 15.18], ["Ti", -11.97, -3.93, 12.99], ["Ti", -7.22, 5.51, 8.67], ["Ti", -8.36, 2.12, 15.21], ["Ti", -9.56, 0.1, 13.12], ["Ti", -10.79, -3.55, 10.72], ["Ti", -10.68, -0.55, 10.77], ["Ti", -5.93, 6.14, 15.21], ["Ti", -7.15, 4.03, 13.07], ["Ti", -8.24, 1.04, 10.89], ["Ti", -8.3, -2.0, 19.5], ["Ti", -4.71, 8.25, 13.1], ["Ti", -5.95, 7.62, 10.87], ["Ti", -10.78, -2.02, 6.48], ["Ti", -7.17, 0.08, 17.35], ["Ti", -8.42, 1.96, 6.48], ["Ti", -4.75, 4.27, 17.3], ["Ti", -4.77, 1.54, 17.27], ["Ti", -5.96, 6.01, 6.39], ["Ti", -7.16, 4.14, 4.21], ["Ti", -8.35, -2.04, 10.7], ["Ti", -9.49, -4.1, 8.58], ["Ti", -5.88, 2.19, 10.85], ["Ti", -7.16, 0.08, 8.48], ["Ti", 1.22, -2.02, 10.85], ["Ti", 0.01, -4.06, 8.66], ["Ti", -8.32, 10.25, 15.2], ["Ti", -9.5, 8.19, 13.06], ["Ti", -10.75, 2.09, 19.45], ["Ti", -11.88, 0.03, 17.42], ["Ti", -13.05, -0.53, 15.1], ["Ti", -13.15, 2.05, 6.5], ["Ti", -9.53, 4.13, 17.3], ["Ti", -10.71, 6.18, 6.51], ["Ti", -7.15, 8.22, 17.35], ["Ti", -13.16, -2.03, 10.73], ["Ti", -14.29, -4.07, 8.67], ["Ti", -10.79, 2.18, 10.82], ["Ti", -12.0, 0.05, 8.53], ["Ti", -8.41, 6.25, 10.96], ["Ti", -9.62, 4.07, 8.66]]}, "run_times": ["relaxations with the learned potential PET-MAD, and not DFT, 4 runs (210 atoms): 32 to 51 s each on 4 vCPUs (AMD EPYC, Intel Xeon).", "PBEsol relaxation, in VASP, 5 runs (210 atoms): 601 to 6,607 s each on 32 vCPUs (AMD EPYC, Intel Xeon).", "r²SCAN single point with optical matrix elements, in VASP, 6 runs (210 atoms): 2,737 to 4,042 s each on 32 vCPUs (AMD EPYC).", "PBEsol single point with optical matrix elements, in VASP, 6 runs (210 atoms): 1,251 to 2,327 s each on 32 vCPUs (AMD EPYC, Intel Xeon).", "LDA single point with optical matrix elements, in VASP, 6 runs (210 atoms): 875 to 2,665 s each on 32 vCPUs (AMD EPYC, Intel Xeon)."]}